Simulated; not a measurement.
{"material": "amorphous SiO₂/largely crystalline HfO₂ with an oxide layer of 75% Tl and 25% Lu", "family": "dipole layers between amorphous silica and largely crystalline hafnia", "design": {"dopant": "Tl", "codopant": "Lu", "share": 25}, "added_cations_1e14_per_cm2": {"Lu": 1.81, "Tl": 5.44}, "method": "Learned potentials made this structure. NEP89 quenched the two films, and PET-MAD relaxed them, and then, with every mass set to 25 u, melted the middle of the stack at 5000 K, held it at 3200 K for 4.5 ps, cooled it to 1400 K in 9 ps and then to 100 K, and relaxed it. r²SCAN at 500 eV (PAW, Γ point, dipole correction) then relaxed it for up to 12 steps, towards 0.12 eV/Å. Atoms tagged 0 stayed where the potentials put them, and those tagged 2 moved as one body. The undoped stacks' and crystalline oxides' values were calculated beforehand in the DFT code, with the same PAW files. A threshold shift is the vacuum step of a blank, which is the same stack with a layer of HfO₂, less this stack's.", "check_against_measurements": "This method missed its check: for six elements, differences between mean shifts were 0.32 V off, where 0.25 was allowed and predicting no change gives 0.44. That supports a large change's direction, and not its size. The other quantities are unchecked. No measured shift was compared for Lu. No measured shift was compared for Tl.", "limits": "There is no silicon channel, gate metal or fixed charge, and the layer was put at the interface by hand. The potentials have no explicit long-range electrostatics. PET-MAD's energies favour large dipoles more than r²SCAN's do, so it probably exaggerates differences between layers. The slab's free faces can set its gap. The melt's height is fixed by an assumed volume for each oxide, which the added thickness mostly repeats.", "note": "This is one small glass. Its step scatters from glass to glass by 0.6 to 1.2 V, depending on the layer, so only the mean of many is a prediction. A state's shares are as the DFT code divides it among the atoms, and another division would give other shares.", "zero_of_the_shifts": "The blank only adds HfO₂ to HfO₂, which should shift nothing, yet its vacuum step lies 0.26 ± 0.05 V from that of the stack with no layer, for an unknown cause. So the zero of these shifts is unsure by about that much, and those from the blank were mostly more negative than the measured ones.", "threshold_shift_of_all_cells_V": {"mean": -0.872, "standard_error": 0.071, "cells": 125, "mean_from_the_stack_with_no_layer": -0.607}, "r2SCAN": {"vacuum_step_hafnia_less_silica_eV": -1.855, "slab_gap_eV": 3.604, "highest_filled_state_shares": {"Si": 0.02, "O": 0.59, "Hf": 0.01, "Tl": 0.37, "Lu": 0.0}, "lowest_empty_state_shares": {"Si": 0.01, "O": 0.4, "Hf": 0.13, "Tl": 0.38, "Lu": 0.08}, "threshold_shift_V": -0.45, "largest_force_left_eV_per_angstrom": 0.109, "dopants": {"Lu": {"effective_coordination_number": 4.9, "oxygen_bond_angstrom": 2.137, "share_of_its_oxygens_on_Si": 0.2, "share_of_its_oxygens_on_Hf": 0.8}, "Tl": {"effective_coordination_number": 3.96, "oxygen_bond_angstrom": 2.648, "share_of_its_oxygens_on_Si": 0.65, "share_of_its_oxygens_on_Hf": 0.47}}, "Si_O_Si_bridges": 44, "oxygens_on_one_Si": 8, "O_O_bonds": 0}, "structure_from_the_learned_potentials": {"cell_angstrom": [10.5, 10.5, 29.0], "elements": "Si O Si Si Si O O Si O O Si O O O O O Si O Si O O O O Si O Si Si O O O O Si O O O Si Si Si O O O Si Si Si Si O Si O O O O O O Si O O Si O O O O O O O O O Si O O Si O O Hf Hf O O O O Hf O Hf O O O O O O O Hf O O O O Hf Hf O O O Hf Hf O O Hf Hf O O O Hf O O O O O O O Hf Hf O Hf O O O O O O O O Hf O Hf O Hf Hf O O Hf O Hf O Hf O Hf Hf O Tl O Tl O Tl O Lu O Tl Lu O Tl Tl O", "tags": "00010100000110000111010101100011010000111011011010101100001101001110101121222121112211121121222212212221221122112221221111221112121121122122111111111111111111", "positions_angstrom": [[4.517, 4.554, 6.12], [3.075, 4.313, 6.813], [4.161, 9.939, 6.137], [8.353, 6.998, 11.848], [8.043, 7.101, 6.203], [4.237, 0.632, 10.189], [4.951, 3.144, 5.464], [3.866, 0.668, 8.618], [1.1, 3.578, 8.48], [8.564, 9.489, 8.569], [5.426, 1.963, 6.48], [7.813, 9.909, 11.208], [8.982, 3.323, 12.96], [9.339, 2.092, 8.208], [1.422, 2.11, 6.373], [8.844, 5.83, 5.606], [1.598, 0.598, 6.953], [8.809, 7.679, 10.452], [3.494, 1.055, 11.584], [6.213, 9.601, 13.522], [9.036, 8.365, 6.265], [3.245, 4.477, 13.562], [6.899, 2.22, 7.046], [1.884, 5.301, 13.19], [2.257, 0.732, 8.432], [5.448, 6.301, 11.074], [8.905, 9.276, 10.14], [7.51, 6.721, 7.7], [4.508, 1.939, 7.834], [8.569, 0.456, 6.311], [2.239, 8.818, 11.113], [1.098, 9.929, 11.466], [5.689, 4.797, 7.227], [6.848, 6.396, 11.873], [2.621, 10.382, 5.918], [6.006, 6.187, 7.999], [9.541, 4.578, 6.322], [8.461, 1.982, 6.827], [4.495, 7.54, 11.42], [5.819, 6.202, 9.543], [10.392, 9.882, 10.366], [9.264, 9.726, 7.101], [4.413, 3.931, 12.558], [3.011, 7.766, 12.076], [1.624, 3.633, 6.927], [1.891, 0.879, 11.383], [7.743, 9.663, 12.866], [5.227, 0.574, 5.666], [9.38, 5.792, 12.111], [0.638, 4.596, 6.062], [8.458, 0.385, 13.577], [5.017, 7.252, 7.278], [3.186, 8.137, 13.615], [4.982, 0.023, 14.166], [9.304, 4.631, 7.955], [4.519, 5.859, 5.129], [5.155, 7.275, 5.652], [0.322, 10.137, 7.146], [0.508, 9.771, 12.928], [4.331, 9.826, 15.49], [6.736, 7.377, 5.268], [2.148, 6.373, 12.016], [4.384, 8.617, 5.231], [4.37, 9.854, 7.777], [4.666, 4.932, 11.34], [9.764, 3.674, 10.422], [9.844, 4.227, 11.974], [8.979, 3.137, 5.805], [3.982, 0.231, 12.89], [10.008, 3.449, 8.84], [3.872, 2.586, 11.871], [0.87, 4.217, 12.542], [3.688, 2.856, 22.351], [2.228, 5.971, 16.477], [8.931, 1.446, 21.866], [3.69, 1.484, 23.825], [1.941, 3.974, 22.049], [3.788, 0.09, 19.638], [0.189, 2.86, 22.346], [7.183, 2.572, 20.101], [5.52, 1.11, 19.63], [5.684, 10.444, 17.884], [5.436, 1.446, 21.865], [3.686, 6.744, 23.796], [1.965, 2.719, 18.392], [3.278, 5.577, 19.008], [0.327, 0.076, 19.866], [1.943, 9.231, 22.037], [5.238, 6.729, 19.659], [5.356, 2.519, 17.99], [7.188, 4.305, 23.869], [0.34, 5.385, 19.901], [3.685, 4.302, 23.871], [0.191, 8.114, 22.317], [5.436, 5.452, 23.435], [8.937, 3.971, 22.054], [1.311, 7.354, 17.943], [3.694, 9.54, 23.855], [8.941, 0.19, 23.443], [1.867, 6.74, 19.761], [5.436, 3.972, 22.059], [0.19, 4.304, 23.864], [7.191, 8.111, 22.321], [3.796, 3.724, 18.498], [0.188, 6.744, 23.789], [5.434, 6.699, 21.843], [3.797, 2.612, 20.222], [9.083, 6.628, 19.71], [5.446, 9.229, 22.04], [1.94, 6.704, 21.839], [3.427, 7.571, 16.541], [7.048, 3.902, 16.329], [7.186, 1.486, 23.826], [0.192, 9.542, 23.855], [0.19, 1.485, 23.816], [9.005, 1.161, 19.719], [3.692, 8.112, 22.319], [7.186, 6.744, 23.798], [7.185, 3.674, 18.298], [3.596, 7.822, 20.22], [1.455, 5.937, 14.62], [9.005, 2.529, 18.168], [8.932, 6.701, 21.84], [7.195, 9.541, 23.86], [8.643, 5.007, 18.676], [5.716, 4.911, 18.998], [0.182, 7.999, 20.182], [1.94, 5.452, 23.428], [9.058, 7.812, 18.14], [7.186, 2.858, 22.352], [0.123, 2.564, 20.254], [0.225, 9.157, 18.371], [8.938, 5.452, 23.43], [5.424, 7.931, 18.133], [7.181, 7.524, 20.106], [5.443, 0.19, 23.444], [1.944, 1.448, 21.864], [0.042, 3.833, 18.607], [8.941, 9.229, 22.038], [1.944, 0.19, 23.441], [7.252, 0.021, 20.002], [2.073, 1.126, 19.69], [3.971, 9.341, 17.419], [2.019, 10.093, 17.902], [1.234, 8.803, 14.89], [5.698, 3.874, 13.498], [7.861, 1.063, 15.837], [3.632, 4.434, 16.542], [8.866, 5.2, 15.092], [9.091, 10.341, 18.077], [7.279, 9.1, 18.444], [0.705, 4.799, 17.057], [7.176, 2.213, 11.851], [5.257, 3.355, 15.466], [8.355, 8.132, 13.033], [0.166, 1.529, 13.955], [5.173, 7.219, 14.701], [5.516, 1.438, 14.71]]}, "structure_after_r2SCAN": {"cell_angstrom": [10.5, 10.5, 29.0], "elements": "Si O Si Si Si O O Si O O Si O O O O O Si O Si O O O O Si O Si Si O O O O Si O O O Si Si Si O O O Si Si Si Si O Si O O O O O O Si O O Si O O O O O O O O O Si O O Si O O Hf Hf O O O O Hf O Hf O O O O O O O Hf O O O O Hf Hf O O O Hf Hf O O Hf Hf O O O Hf O O O O O O O Hf Hf O Hf O O O O O O O O Hf O Hf O Hf Hf O O Hf O Hf O Hf O Hf Hf O Tl O Tl O Tl O Lu O Tl Lu O Tl Tl O", "tags": "00010100000110000111010101100011010000111011011010101100001101001110101121222121112211121121222212212221221122112221221111221112121121122122111111111111111111", "positions_angstrom": [[4.517, 4.554, 6.12], [3.075, 4.313, 6.813], [4.161, 9.939, 6.137], [8.361, 6.828, 11.811], [8.043, 7.101, 6.203], [4.209, 0.536, 10.192], [4.951, 3.144, 5.464], [3.866, 0.668, 8.618], [1.1, 3.578, 8.48], [8.564, 9.489, 8.569], [5.426, 1.963, 6.48], [7.634, 9.656, 11.106], [8.935, 3.125, 12.912], [9.339, 2.092, 8.208], [1.422, 2.11, 6.373], [8.844, 5.83, 5.606], [1.598, 0.598, 6.953], [8.813, 7.501, 10.401], [3.439, 0.84, 11.604], [6.12, 9.221, 13.429], [9.036, 8.365, 6.265], [3.289, 4.354, 13.529], [6.899, 2.22, 7.046], [1.85, 5.04, 13.157], [2.257, 0.732, 8.432], [5.422, 6.121, 11.066], [8.839, 9.113, 10.12], [7.51, 6.721, 7.7], [4.508, 1.939, 7.834], [8.569, 0.456, 6.311], [2.098, 8.593, 11.17], [1.024, 9.755, 11.574], [5.689, 4.797, 7.227], [6.84, 6.253, 11.83], [2.621, 10.382, 5.918], [6.006, 6.187, 7.999], [9.541, 4.578, 6.322], [8.461, 1.982, 6.827], [4.391, 7.294, 11.428], [5.775, 6.132, 9.532], [10.274, 9.744, 10.524], [9.264, 9.726, 7.101], [4.424, 3.71, 12.537], [2.9, 7.514, 12.07], [1.624, 3.633, 6.927], [1.843, 0.674, 11.398], [7.619, 9.444, 12.758], [5.227, 0.574, 5.666], [9.381, 5.63, 12.153], [0.638, 4.596, 6.062], [8.26, 0.234, 13.414], [5.017, 7.252, 7.278], [3.081, 7.815, 13.624], [4.886, -0.42, 14.134], [9.304, 4.631, 7.955], [4.519, 5.859, 5.129], [5.155, 7.275, 5.652], [0.322, 10.137, 7.146], [0.525, 9.646, 13.078], [4.332, 9.284, 15.459], [6.736, 7.377, 5.268], [2.037, 6.123, 11.981], [4.384, 8.617, 5.231], [4.37, 9.854, 7.777], [4.727, 4.697, 11.314], [9.738, 3.605, 10.412], [9.818, 4.059, 11.982], [8.979, 3.137, 5.805], [3.901, -0.073, 12.869], [10.008, 3.449, 8.84], [3.785, 2.37, 11.947], [0.85, 3.939, 12.53], [3.853, 1.874, 22.264], [2.336, 5.222, 16.376], [9.096, 0.463, 21.778], [3.855, 0.502, 23.738], [2.106, 2.992, 21.961], [3.953, -0.834, 19.458], [0.354, 1.877, 22.259], [7.356, 1.634, 20.026], [5.69, 0.201, 19.541], [5.886, 9.564, 17.787], [5.602, 0.463, 21.778], [3.851, 5.762, 23.709], [2.129, 1.818, 18.276], [3.475, 4.64, 19.032], [0.474, -0.861, 19.804], [2.108, 8.248, 21.95], [5.389, 5.817, 19.56], [5.536, 1.634, 17.942], [7.354, 3.322, 23.782], [0.528, 4.451, 19.78], [3.85, 3.32, 23.784], [0.357, 7.132, 22.23], [5.602, 4.47, 23.347], [9.102, 2.989, 21.967], [1.489, 6.464, 17.869], [3.859, 8.558, 23.768], [9.106, -0.793, 23.355], [2.04, 5.818, 19.689], [5.601, 2.99, 21.972], [0.356, 3.322, 23.776], [7.356, 7.128, 22.234], [3.96, 2.822, 18.394], [0.353, 5.762, 23.702], [5.599, 5.717, 21.756], [3.937, 1.664, 20.123], [9.256, 5.694, 19.624], [5.611, 8.246, 21.952], [2.106, 5.722, 21.751], [3.533, 6.844, 16.448], [7.296, 3.055, 16.269], [7.351, 0.504, 23.739], [0.358, 8.559, 23.768], [0.356, 0.503, 23.729], [9.162, 0.233, 19.629], [3.858, 7.129, 22.231], [7.351, 5.762, 23.71], [7.361, 2.761, 18.228], [3.752, 6.911, 20.147], [1.385, 5.553, 14.628], [9.18, 1.603, 18.079], [9.098, 5.718, 21.752], [7.36, 8.559, 23.773], [8.821, 4.072, 18.625], [5.898, 4.017, 18.881], [0.347, 7.06, 20.098], [2.105, 4.47, 23.34], [9.229, 6.87, 18.05], [7.351, 1.876, 22.265], [0.31, 1.624, 20.147], [0.367, 8.257, 18.29], [9.103, 4.47, 23.342], [5.547, 7.052, 18.058], [7.347, 6.584, 20.017], [5.609, -0.792, 23.356], [2.109, 0.465, 21.776], [0.227, 2.913, 18.485], [9.106, 8.247, 21.95], [2.109, -0.792, 23.354], [7.407, -0.915, 19.924], [2.212, 0.218, 19.578], [4.108, 8.572, 17.371], [2.133, 9.257, 17.842], [1.167, 8.37, 14.922], [5.727, 3.543, 13.435], [7.744, 0.223, 15.845], [3.766, 3.687, 16.501], [9.022, 4.672, 15.201], [9.237, 9.423, 18.002], [7.434, 8.159, 18.363], [0.885, 3.941, 16.954], [7.194, 2.025, 11.641], [5.447, 2.881, 15.368], [8.374, 7.988, 12.965], [-0.052, 1.315, 14.126], [5.159, 6.784, 14.537], [5.456, 0.959, 14.721]]}, "run_times": ["melt and quench of 2 cells with the learned potential PET-MAD, 64 runs (158 atoms): 1,978 to 5,809 s each on 4 vCPUs (AMD EPYC, Intel Xeon).", "r²SCAN relaxation, 126 runs (158 atoms): 113 to 1,008 s each on 16 vCPUs (AMD EPYC, Intel Xeon).", "HSE06 single point, 3 runs (158 atoms): 393 to 486 s each on 16 vCPUs (AMD EPYC)."]}